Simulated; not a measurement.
{"formula": "Ge", "space_group": "Fd-3m", "property": "sound speeds, the Debye temperature, and rough estimates of the thermal conductivity", "method": {"name": "Christoffel's equation for sound, starting from the crystal as relaxed in optB86b-vdW", "program": "VASP 6.6.1", "run_in": "optB86b-vdW", "by_quantity": ["Debye temperature, longitudinal speed of sound, transverse speed of sound: optB86b-vdW, from the elastic constants"], "in_general": "The elastic constants, from strained cells in the ground state's own method, give the speeds and the Debye temperature. Cahill's model gives the conductivity of a glass, and Slack's formula a rough one for the crystal, with no scattering calculated and the anharmonicity guessed from Poisson's ratio. In our test on 51 measured crystals, with r²SCAN's elastic constants, Slack's was typically off by a factor of 2.6, either way. The ground state's own program gives the stresses. Our own scripts fit the elastic constants to them, and apply the published formulas."}, "values": {"longitudinal_sound_speed_of_a_polycrystal_in_km/s": 4.92, "shear_sound_speed_of_a_polycrystal_in_km/s": 3.01, "Debye_mean_of_the_sound_speeds_in_km/s": 3.3, "highest_sound_speed_in_any_direction_in_km/s": 5.2, "lowest_sound_speed_in_any_direction_in_km/s": 2.57, "acoustic_impedance_of_a_polycrystal_in_MRayl": 25.5, "Debye_temperature_from_the_elastic_constants_in_K": 344, "least_lattice_thermal_conductivity_at_300_K_by_Cahill's_model_in_W/(m_K)": 0.69, "lattice_thermal_conductivity_at_300_K_by_Slack's_formula_in_W/(m_K)": null}, "structure": {"origin_choice": 2, "cell": {"a": 5.713}, "sites": [["Ge", "8a", 0.125, 0.125, 0.125]], "relaxed_in": "optB86b-vdW", "starting_structure": "a measured one from the Crystallography Open Database"}, "notes_on_the_results": {"notes": ["Sound, from the elastic constants by VASP's optB86b-vdW: in a polycrystal 4.92 km/s lengthwise and 3.01 in shear, from a bulk modulus of 63.0 GPa, a shear modulus of 46.8 GPa and a density of 5.17 g/cm³. Its acoustic impedance is 25.5 MRayl.", "The three waves' speeds in km/s are 4.58, 3.34 and 3.34 along a. Over all directions they range from 2.57 to 5.20.", "Debye temperature: 344 K, from a mean speed of 3.30 km/s, which is over the single crystal's directions and weights the slowest waves most.", "Cahill's model gives 0.69 W/(m K) at 300 K for the conductivity that its lattice would have as a glass, which is roughly the least that it could have.", "In optB86b-vdW it is a metal, whose electrons carry and scatter heat, so Slack's estimate is left out."]}, "run_times": {"this_calculation": ["The learned potential PET-OMat, finite-difference Hessian to precondition DFT's relaxation, 2 runs (2 atoms): 8 to 9 s each on 4 vCPUs (AMD EPYC).", "VASP, optB86b-vdW relaxation in a fixed cell for the elastic constants, 2 runs (2 atoms, 20×20×20 k-mesh, 3 steps): 2.8 to 4.5 min each on 16 vCPUs (AMD EPYC).", "Together these used 2.0 vCPU-hours."]}}